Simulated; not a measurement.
{"formula": "ScMgIr2", "space_group": "P4/mmm", "property": "relaxed structure and formation energy", "method": {"name": "r²SCAN", "program": "our DFT code", "known_error": "On alloys and other crystals with few anions or none in our tests, it missed measured formation enthalpies by 0.05 eV per atom and volumes by 1.5% on average. Its competing phases and elements may have used one too. Put on one zero, their energies agreed within 0.13 meV per atom in nine of ten, but about one magnetic run in fifty ended in another state."}, "notes": ["A learned potential took the relaxation's first steps, and DFT finished it. No distortion of lower symmetry was looked for, except any that an order of spins or orbitals brings, so the crystal may be unstable against one.", "The values with spin–orbit coupling rest on a further run, with no atom moved. All the others leave it out. In our tests on six compounds, our DFT code and VASP differed by 0.01 eV per atom on average in the coupling's effect on the formation energy.", "The hull is built from a list of measured and predicted phases of these elements, in the same method. Most of those were relaxed by a learned potential and then loosely by DFT, which in a few left the potential's cell as it was.", "In our tests the cohesive energies of 22 transition metals missed by 0.4 eV per atom on average, and a compound carries its elements' errors in proportion.", "The states at the Fermi level are averaged over about 0.1 eV.", "The formation energy is relative to hcp Sc (ferromagnetic in r²SCAN, unlike the real metal; the moments lower that metal by about 40 meV per Sc atom), hcp Mg and fcc Ir."], "structure": {"cell": {"a": 3.166, "c": 6.235}, "sites": [["Sc", "1a", 0, 0, 0], ["Mg", "1b", 0, 0, 0.5], ["Ir", "2h", 0.5, 0.5, 0.2555]], "relaxed_in": "r²SCAN", "before_relaxation": {"source": "a calculated one from the Alexandria database", "space_group": "P4/mmm", "cell": {"a": 3.191, "c": 6.266}, "sites": [["Sc", "1a", 0, 0, 0], ["Mg", "1b", 0, 0, 0.5], ["Ir", "2h", 0.5, 0.5, 0.2544]]}}, "values": {"formation_energy_eV_per_atom": -0.768, "energy_above_hull_meV_per_atom": 6, "cohesive_energy_eV_per_atom": 5.77, "band_gap_eV": 0.0, "states_at_fermi_level_per_eV_per_atom": 0.31, "unenhanced_sommerfeld_coefficient_mJ_per_K2_per_mol_of_atoms": 0.74, "density_g_per_cm3": 12.06, "volume_Å3_per_atom": 15.62, "magnetic_order": "none", "formation_energy_with_spin_orbit_eV_per_atom": -0.743, "band_gap_with_spin_orbit_eV": 0.0, "states_at_fermi_level_with_spin_orbit_per_eV_per_atom": 0.33, "dimensions_of_bonding": 3, "is_polar": false, "nearest_neighbours_Å": {"Mg–Ir": 2.71, "Sc–Ir": 2.75}, "neighbours": {"Sc": "8 Ir at 2.75 Å, 2 Mg at 3.12 Å and 4 Sc at 3.17 Å", "Mg": "8 Ir at 2.71 Å, 2 Sc at 3.12 Å and 4 Mg at 3.17 Å", "Ir": "4 Mg at 2.71 Å, 4 Sc at 2.75 Å and 6 Ir (1 at 3.05, 4 at 3.17 and 1 at 3.19 Å)"}, "lowest_mixture_of_other_formulas": [{"formula": "Sc3MgIr4", "space_group": "R-3m", "share_of_atoms": 0.667, "formation_energy_eV_per_atom": -0.961, "structure_is_from": "Alexandria"}, {"formula": "MgIr", "space_group": "Cmce", "share_of_atoms": 0.333, "formation_energy_eV_per_atom": -0.401, "structure_is_from": "the Materials Project"}], "energy_above_that_mixture_meV_per_atom": 6}, "notes_on_the_results": {"notes": ["Another structure of this formula, one from the Materials Project in space group Fm-3m, lies 4 meV per atom above the crystal, which counts as a tie, and has nearly the same volume.", "The relaxed crystal is itself among the listed phases, one from Alexandria.", "No lower state came from starting with parallel spins."]}, "run_times": {"relaxation_and_ground_state": ["The learned potential PET-MAD, first guess at the structure, which DFT may not use (4 atoms): 11 s on 4 vCPUs (AMD EPYC).", "Our DFT code, r²SCAN single point, 4 runs (4 atoms): from 4 s (486 k-points, light settings) to 12 s (486 k-points, spin-polarised, light settings) on 4 vCPUs (Intel Xeon), summing to 34 s.", "Our DFT code, r²SCAN relaxation (4 atoms, 576 k-points, 4 steps): 12 s on 4 vCPUs (AMD EPYC).", "Our DFT code, r²SCAN relaxation (4 atoms, 3,388 k-points, 4 steps): 11 s on 16 vCPUs (AMD EPYC).", "Our DFT code, r²SCAN single point with band energies (4 atoms, 810 k-points, bands at 306 k-points): 11 s on 4 vCPUs (Intel Xeon).", "Our DFT code, r²SCAN single point with density of states (4 atoms, 2,250 k-points): 16 s on 4 vCPUs (AMD EPYC).", "Our DFT code, r²SCAN+SOC single point with density of states (4 atoms, 2,250 k-points): 12 s on 16 vCPUs (AMD EPYC).", "Together these used 12 vCPU-minutes."]}}